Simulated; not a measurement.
{"formula": "Sc4Co3Au", "space_group": "P4/mmm", "property": "magnetic moments under pressure", "method": {"name": "r²SCAN, from cells of slightly less and more volume with the shape and atoms relaxed, at 0 K", "program": "dft", "known_error": "In our tests of r²SCAN on three strongly magnetic metals, the net moment's fall with pressure was within 12% of the measured one in two of them, but three times too small in YFe₂, and in 29 crystals whose d ln m/d ln V was 1 or more, another meta-GGA found no magnetic order in half, and typically differed by a factor of two in the rest."}, "notes": ["The values leave out spin–orbit coupling.", "The remaining notes are on the crystal's structure and ground state.", "r²SCAN puts the magnetic metals Cr, Fe and Co too low in energy beside many of their compounds, so one that has been made can seem unstable, most of all where that element is among its competing phases.", "r²SCAN can give a metal moments that are too large, or that the real one lacks, and can choose the wrong order."], "caution": "The crystal's structure or ground state is in some doubt; see the notes after the results.", "values": {"log_moment_slope_with_log_volume": 1.71, "hydrostatic_bulk_modulus_GPa": 103}, "structure": {"cell": {"a": 3.179, "c": 13.097}, "sites": [["Sc", "2g", 0, 0, 0.1189], ["Sc", "2g", 0, 0, 0.3569], ["Co", "1c", 0.5, 0.5, 0], ["Co", "2h", 0.5, 0.5, 0.2434], ["Au", "1d", 0.5, 0.5, 0.5]], "relaxed_in": "r²SCAN", "starting_structure": "a guess, made by putting other elements into another crystal's structure, and relaxing or resizing it with learned potentials"}, "ground_state": {"method": "r²SCAN", "program": "dft", "energy_above_hull_meV_per_atom": 2, "magnetic_order": "antiferromagnetic", "kind_of_order_is_decided_in_this_method": false}, "notes_on_the_results": {"notes": ["With 2% less and more volume (steps of 0.02 in ln V), and the shape and atoms relaxed, in the same magnetic order, the pressure changes by +2.15 and −1.97 GPa, which is a bulk modulus of 103 GPa. Each 1% of volume changes a by 0.35% and c by 0.29%.", "The integral of the spin density's size, which is 0.85 μB per atom, changes by −3.45% when squeezed and by +3.38% when stretched, so d ln m/d ln V is 1.71.", "The remaining notes are on the crystal's structure and ground state.", "The magnetic order is undecided, since the lowest states are too close to rank with confidence.", "Against the structure on which the magnetic orders were first compared, the lowest one's relaxation strains the crystal by up to 1.9%."]}, "run_times": {"this_property": ["r²SCAN relaxation in a fixed cell, 7 runs (16 atoms, 324 k-points, spin-polarised): from 20 s (1 step) to 67 s (4 steps) on 16 vCPUs (AMD EPYC), summing to 5.3 min."]}}